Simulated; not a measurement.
{"formula": "SnS2", "space_group": "P-3m1", "property": "Seebeck coefficient against doping and temperature", "of": {"carriers": "holes"}, "method": {"name": "Boltzmann equation at a constant relaxation time, on HSE06's bands with spin–orbit coupling, as our own script fitted them to its levels and r²SCAN's", "program": "The DFT code and BoltzTraP2 26.3.1"}, "notes": ["BoltzTraP2 interpolated the bands from 525 k-points that symmetry leaves distinct, and misses further points near the edges by about 2 meV.", "Each mass is that of one parabolic band with as many holes and the same conductivity or Seebeck coefficient.", "The values without an axis are for grains of all orientations side by side.", "While one sign of carrier conducts, the coefficient depends on how the relaxation time changes with energy, and not on its length. The second set of values has scattering in proportion to the density of states, which in doped crystals missed measurements by more, nearly always falling short, and sometimes had the wrong sign.", "Doping only moves the Fermi level in the static crystal's bands, which is crude at 10²¹ per cm³. Phonon drag and polarons are left out, and whether the crystal can be so doped or so heated isn't calculated.", "The remaining notes are on the crystal's structure and ground state.", "The gap in r²SCAN+rVV10 is typically 20 to 30% too narrow, by our tests."], "caution": "Some of these results are doubtful; see the notes after them.", "structure": {"cell": {"a": 3.661, "c": 5.965}, "sites": [["Sn", "1a", 0, 0, 0], ["S", "2d", "1/3", "2/3", 0.2455]], "relaxed_in": "r²SCAN+rVV10", "starting_structure": "a measured one from the Crystallography Open Database"}, "values": {"net_doping_per_cm3": [1e+18, 1e+19, 1e+20, 1e+21], "seebeck_coefficient_microvolt_per_K": {"300 K": [719, 521, 324, 145], "600 K": [812, 614, 416, 226], "900 K": [865, 667, 469, 274]}, "seebeck_coefficient_with_scattering_by_density_of_states_microvolt_per_K": {"300 K": [683, 485, 289, 112], "600 K": [762, 564, 366, 175], "900 K": [815, 617, 419, 226]}, "seebeck_coefficient_by_axis_microvolt_per_K": {"a": {"300 K": [776, 578, 380, 186], "600 K": [849, 651, 452, 253], "900 K": [886, 688, 489, 290]}, "c": {"300 K": [688, 490, 292, 109], "600 K": [772, 574, 377, 189], "900 K": [835, 637, 440, 249]}}, "conductivity_over_relaxation_time_1e18_per_ohm_m_s": {"300 K": [0.019, 0.19, 1.9, 18], "600 K": [0.018, 0.18, 1.8, 18], "900 K": [0.017, 0.17, 1.7, 17]}, "conductivity_over_relaxation_time_by_axis_1e18_per_ohm_m_s": {"a": {"300 K": [0.0099, 0.099, 1.0, 13], "600 K": [0.014, 0.14, 1.4, 15], "900 K": [0.016, 0.16, 1.6, 16]}, "c": {"300 K": [0.037, 0.37, 3.6, 29], "600 K": [0.026, 0.26, 2.6, 23], "900 K": [0.021, 0.21, 2.1, 20]}}, "fermi_level_below_the_valence_band_top_eV": {"300 K": [-0.16, -0.1, -0.03, 0.05], "600 K": [-0.36, -0.24, -0.12, 0.01], "900 K": [-0.59, -0.41, -0.23, -0.04]}, "conductivity_mass_in_electron_masses": {"300 K": [1.5, 1.5, 1.5, 1.5], "600 K": [1.6, 1.6, 1.6, 1.6], "900 K": [1.6, 1.6, 1.6, 1.6]}, "seebeck_mass_in_electron_masses": {"300 K": [5.7, 5.7, 5.7, 5.8], "600 K": [5.9, 5.9, 5.9, 6.0], "900 K": [5.9, 5.9, 5.9, 6.0]}, "highest_power_factor_over_relaxation_time_1e10_W_per_m_K2_s": {"300 K": 38, "600 K": 92, "900 K": 130}, "doping_at_that_power_factor_per_cm3": {"300 K": 1e+21, "600 K": 1e+21, "900 K": 1e+21}, "seebeck_coefficient_at_that_power_factor_microvolt_per_K": {"300 K": 145, "600 K": 226, "900 K": 274}, "gap_of_these_bands_eV": 2.31}, "ground_state": {"method": "r²SCAN+rVV10", "program": "dft", "energy_above_hull_meV_per_atom": 0, "magnetic_order": "none"}, "notes_on_the_results": {"notes": ["The bands are r²SCAN's, corrected by a fit to HSE06's own levels at 85 k-points. Near the edges the fit misses a point that is left out of it by about 10 meV, on average.", "The bands have a gap of 2.31 eV, against a gap of 1.76 eV in r²SCAN with spin–orbit coupling.", "Within 0.3 eV of their top, the valence bands have maxima at a point near k = (0.07, 0.07, 0) (one valley), at a point near k = (0.17, 0, 0.08) (6 valleys, 0.08 eV lower) and at A (one valley, 0.20 eV lower). Here k is in the reciprocal axes of the conventional cell. Valleys with a barrier of under 15 meV between them count as one.", "The highest power factor is sought among the dopings of 10¹⁷ to 10²¹ per cm³ that give the coefficient the carriers' own sign, and leave the Fermi level within 0.5 eV of the gap. At 300, 600 and 900 K it is still rising at one of those limits."], "on_the_method": {"known_error": "In our only tests with gaps over 1 eV in r²SCAN, on three oxides and TiCoSb, whose gaps reach 2.2 eV, it fell short of all 14 measured coefficients, typically by a third."}}, "run_times": {"this_property": ["r²SCAN single point, 2 runs (3 atoms): 3 s (196 k-points) and 4 s (700 k-points) on 4 vCPUs.", "r²SCAN single point with band energies, 3 runs (3 atoms, 196 k-points): from 3 s (bands at 32 k-points) to 5 s (bands at 127 k-points) on 4 vCPUs, summing to 11 s.", "r²SCAN+SOC single point with band energies, 5 runs (3 atoms, 196 k-points): from 8 s (bands at 17 k-points) to 15 s (bands at 153 k-points) on 4 vCPUs (AMD EPYC), summing to 52 s.", "r²SCAN+SOC single point with band energies (3 atoms, 196 k-points, bands at 212 k-points): 11 s on 16 vCPUs (AMD EPYC).", "Gaussian-process model of a hybrid's correction to the bands, 4 runs: 1 to 2 s each on 4 vCPUs (AMD EPYC), summing to 7 s.", "HSE06+SOC single point with band energies, 3 runs (3 atoms, 100 k-points, light settings): from 15 s (bands at 20 k-points) to 22 s (bands at 28 k-points) on 16 vCPUs (AMD EPYC), summing to 53 s.", "BoltzTraP2, band interpolation and Boltzmann transport (3 atoms, 6 bands, 525 irreducible k-points): 17 s on 4 vCPUs (AMD EPYC).", "BoltzTraP2, band interpolation and search for valleys (3 atoms, 6 bands, 525 irreducible k-points): 13 s on 4 vCPUs (AMD EPYC).", "Together these used 24 vCPU-minutes."]}}